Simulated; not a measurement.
{"formula": "LaSbO", "space_group": "C2/m", "property": "orbital make-up of the electronic states", "method": {"name": "r²SCAN, with Löwdin's projections of the states", "program": "our DFT code", "known_error": "In our tests on 61 crystals, our DFT code and VASP agreed within 0.05 eV on a centre and 1 point on a share nine times in ten, but another choice of orbitals often changes a share by 10 to 60% of itself, and typically moves a centre by 0.1 eV, or by 0.3 for an early metal's d and 0.7 for a metal's p."}, "notes": ["Our DFT code projects the states on free atoms' orbitals, made orthogonal by Löwdin's method, and our own script averages over energy, so counts and shares are approximate.", "A shell's centre is the mean energy of the middle 80% of its filled states, over all its element's atoms, and its marks are the means around their 10% and 90% points. Its count includes its share of the bonds, so a formally empty shell has one too.", "What a shell has below the lowest energy that is counted, as in the 2s bands of N, O and F, is left out, so its count can be short.", "Energies are from the Fermi level, and states are counted down to −12 eV, or −17 for Sb 5s. A shell may have gaps between its marks, so its centre is a mean and needn't be a level. Weight in a distant band can pull a mark far out, and the centre too.", "Densities of states are of both spins, and are converged to about 5%, except beside narrow peaks and in dips. Those at the Fermi level are averaged over about 0.1 eV, so beside a steep edge they take in its tail.", "The rest of the states lies in shells that aren't named, such as most elements' outer s, or in no orbital, as between the atoms. Most metals' empty p shells aren't projected on, so their neighbours' counts and shares take in part of that weight.", "The d shell of La is wide enough to take in part of the neighbours' states, so its weight in the filled states and at the Fermi level can be too high.", "The f shell of La is empty in the free atom, so its count is mixed in from other states, and its weight in the filled states and at the Fermi level depends much on the projection.", "These states are calculated without spin–orbit coupling, which would split Sb 5p."], "caution": "The crystal's structure or ground state is in some doubt; see the notes after the results.", "structure": {"cell": {"a": 6.008, "b": 5.99, "c": 7.946, "beta": 91.96}, "sites": [["La", "4i", 0.244, 0, 0.8568], ["Sb", "4i", 0.2685, 0, 0.4447], ["O", "4g", 0, 0.2497, 0]], "relaxed_in": "r²SCAN", "starting_structure": "a calculated one from the Alexandria database"}, "values": {"filled_shells": {"La 5d": {"electrons_per_atom": 1.4, "centre_eV": -4.69, "lower_mark_eV": -6.8, "upper_mark_eV": -1.8}, "La 4f": {"electrons_per_atom": 0.2, "centre_eV": -4.05, "lower_mark_eV": -5.4, "upper_mark_eV": -1.3}, "Sb 5s": {"electrons_per_atom": 1.7, "centre_eV": -9.55, "lower_mark_eV": -11.6, "upper_mark_eV": -5.2}, "Sb 5p": {"electrons_per_atom": 3.4, "centre_eV": -3.06, "lower_mark_eV": -6.6, "upper_mark_eV": -1.2}, "O 2p": {"electrons_per_atom": 4.7, "centre_eV": -4.98, "lower_mark_eV": -5.5, "upper_mark_eV": -4.1}}, "states_at_the_fermi_level_per_eV_per_atom": 0.016, "mean_states_per_eV_per_atom_in_ranges_from_the_fermi_level": {"−1.5 to 0 eV": 0.15, "−0.3 to 0 eV": 0.013, "0 to 0.3 eV": 0.15, "0 to 1.5 eV": 0.42}, "shares_at_the_fermi_level_percent": {"Sb 5p": 60, "La 5d": 17, "Sb 5s": 8, "La 4f": 8, "O 2p": 2, "the rest": 5}, "states_at_the_fermi_level_per_eV_per_atom_of_its_element": {"La 5d": 0.009, "La 4f": 0.004, "Sb 5s": 0.004, "Sb 5p": 0.029, "O 2p": 0.001}}, "ground_state": {"method": "r²SCAN", "program": "our DFT code", "energy_above_hull_meV_per_atom": 7, "magnetic_order": "none"}, "notes_on_the_results": {"notes": ["Within 1.5 eV of the Fermi level the density of states, per eV and atom and averaged over about 0.1 eV, is highest (0.69) at +1.00 eV. It stays above half of that from +0.33 to +1.23 eV. Within 1.5 eV of the Fermi level it is lowest (0.007) at −0.05 eV.", "The remaining notes are on the crystal's structure and ground state.", "The ground state's bands, in r²SCAN, touch or overlap only slightly, and that functional can close a real gap."]}, "run_times": {"this_property": ["Our DFT code, r²SCAN single point with density of states (6 atoms, 196 k-points, 2,304-point k-mesh for the density of states): 30 s on 16 vCPUs (AMD EPYC)."]}}